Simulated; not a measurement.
{"formula": "Cd2ZnS3", "space_group": "Imm2", "property": "surface energy and band edges", "of": {"face": "(0 1 0)", "termination": "CdS, with ZnS at 1.95 Å beneath it as cut"}, "method": {"name": "r²SCAN on a slab, with HSE06 for the band edges that are marked so", "program": "dft", "known_error": "In our tests on ten faces, ionisation energies were on average 0.4 eV off in HSE06 and 0.8 in r²SCAN, and up to 1.1 and 1.7 too low (MgO), and seven faces' affinities 0.3 and 0.4 eV off on average, and up to 0.9 and 1.2; the surface energy is untested."}, "notes": ["The cut breaks 8.7 Cd–S (2.54 Å) bonds per nm², for the two new faces together.", "The slab is bare and stoichiometric. A learned potential (PET-OMat) chose its cut and starting positions, from which r²SCAN relaxed it, with its middle held. A reconstruction may have been missed.", "The remaining notes are on the crystal's structure and ground state.", "The gap in r²SCAN is typically 20 to 30% too narrow, by our tests."], "structure": {"cell": {"a": 4.013, "b": 12.119, "c": 5.743}, "sites": [["Cd", "4d", 0, 0.3368, 0], ["Zn", "2a", 0, 0, 0.0013], ["S", "2b", 0, 0.5, 0.7219], ["S", "4d", 0, 0.1578, 0.7689]], "relaxed_in": "r²SCAN", "starting_structure": "a calculated one from the Alexandria database", "slab": {"atoms": 24, "thickness_A": 24.2, "surface_cell": {"a": 4.01, "b": 5.74, "gamma": 90.0}}}, "values": {"surface_energy_J_per_m2": 0.49, "ionisation_energy_eV": 6.2, "electron_affinity_eV": 4.43, "ionisation_energy_hse06_eV": 6.6, "electron_affinity_hse06_eV": 4.23, "gap_at_face_eV": 1.77, "tensile_surface_stress_averaged_over_directions_N_per_m": 0.2, "outer_atoms_move_out_from_slab_middle_A": {"S": 0.16, "Cd": -0.47}}, "ground_state": {"method": "r²SCAN", "program": "dft", "energy_above_hull_meV_per_atom": 12, "magnetic_order": "none"}, "run_times": {"this_property": ["The learned potential PET-OMat, first guess at the structure, which DFT may not use (6 atoms): 8 s on 4 vCPUs (AMD EPYC).", "The learned potential PET-OMat, screening and relaxations of candidate slabs, 3 runs (at most 128 atoms): from 37 s (1 face) to 5.3 min (14 faces) on 16 vCPUs (AMD EPYC), summing to 7.0 min.", "r²SCAN relaxation in a fixed cell, 2 runs (cell with vacuum, 3 steps): 17 s (18 atoms, 12 k-points) and 42 s (36 atoms, 6 k-points) on 4 vCPUs (AMD EPYC).", "r²SCAN relaxation in a fixed cell, 4 runs (cell with vacuum): from 23 s (24 atoms, 12 k-points, 4 steps) to 44 s (54 atoms, 6 k-points, 5 steps) on 16 vCPUs (AMD EPYC), summing to 2.1 min.", "r²SCAN single point, 9 runs: from 6 s (6 atoms, 96 k-points) to 49 s (24 atoms, 20 k-points, cell with vacuum) on 4 vCPUs, summing to 3.6 min.", "r²SCAN single point, 4 runs (cell with vacuum): from 27 s (36 atoms, 9 k-points) to 47 s (54 atoms, 9 k-points) on 16 vCPUs (AMD EPYC), summing to 2.4 min.", "r²SCAN single point with band energies, 3 runs (cell with vacuum): from 41 s (24 atoms, 20 k-points, bands at 33 k-points) to 1.7 min (54 atoms, 8 k-points, bands at 18 k-points) on 16 vCPUs (AMD EPYC), summing to 4.1 min.", "r²SCAN single point with band energies, 2 runs (6 atoms, bands at 1 k-point): 8 s (72 k-points) and 10 s (48 k-points) on 4 vCPUs (AMD EPYC).", "HSE06 single point (6 atoms, 72 k-points): 8 s on 16 vCPUs (AMD EPYC).", "HSE06 single point, 3 runs (cell with vacuum): from 1.7 min (18 atoms, 9 k-points) to 12 min (36 atoms, 4 k-points) on 16 vCPUs (AMD EPYC), summing to 20 min.", "Together these used 10 vCPU-hours.", "These runs were for 3 cuts of its faces together."]}}